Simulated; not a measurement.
{"formula": "Nb2Ir2GeSi", "space_group": "Pm", "property": "Mössbauer parameters", "of": {"nucleus": "193Ir"}, "method": {"name": "r²SCAN", "program": "dft", "known_error": "These runs use's own PAW data, which differ from the ground state's."}, "notes": ["Spin–orbit coupling is left out, which can move the gradients at and beside Ir. In our tests it moved some heavy elements' by next to nothing, and Bi's in Bi₂Se₃ by over half.", "Where the asymmetry is near 1, the signs and Vzz's axis say little.", "The remaining notes are on the crystal's structure and ground state.", "In an intermetallic compound, boride, carbide or silicide of a transition metal, the gap in r²SCAN can be too wide as well as too narrow."], "values": {"sites": {"Ir1": {"isomer_shift_mm_per_s": 1.45, "quadrupole_splitting_mm_per_s": 0.73, "Vzz_1e21_V_per_m2": 4.68, "asymmetry": 0.25, "Vzz_axis": "along c (along its bonds to Ge and Nb)"}, "Ir2": {"isomer_shift_mm_per_s": 1.45, "quadrupole_splitting_mm_per_s": 0.75, "Vzz_1e21_V_per_m2": 4.89, "asymmetry": 0.05, "Vzz_axis": "along a (along its bonds to Ge and Nb)"}, "Ir3": {"isomer_shift_mm_per_s": 1.24, "quadrupole_splitting_mm_per_s": -0.1, "Vzz_1e21_V_per_m2": -0.66, "asymmetry": 0.21, "Vzz_axis": "at 26° to its shortest bond (to Ge)"}, "Ir4": {"isomer_shift_mm_per_s": 1.4, "quadrupole_splitting_mm_per_s": -0.85, "Vzz_1e21_V_per_m2": -5.08, "asymmetry": 0.74, "Vzz_axis": "along b"}, "Ir5": {"isomer_shift_mm_per_s": 1.33, "quadrupole_splitting_mm_per_s": -0.7, "Vzz_1e21_V_per_m2": -4.55, "asymmetry": 0.05, "Vzz_axis": "along c (along its bonds to Nb and Si)"}, "Ir6": {"isomer_shift_mm_per_s": 1.47, "quadrupole_splitting_mm_per_s": 0.81, "Vzz_1e21_V_per_m2": 5.23, "asymmetry": 0.19, "Vzz_axis": "along its bonds to Ge and Nb"}, "Ir7": {"isomer_shift_mm_per_s": 1.38, "quadrupole_splitting_mm_per_s": 0.84, "Vzz_1e21_V_per_m2": 4.9, "asymmetry": 0.86, "Vzz_axis": "along b"}, "Ir8": {"isomer_shift_mm_per_s": 1.38, "quadrupole_splitting_mm_per_s": 0.81, "Vzz_1e21_V_per_m2": 4.55, "asymmetry": 0.98}}, "mean_isomer_shift_mm_per_s": 1.39}, "structure": {"cell": {"a": 10.31, "b": 4.208, "c": 10.312, "beta": 109.46}, "sites": [["Nb", "1a", 0, 0, 0], ["Nb", "1a", 0.2485, 0, 0.7506], ["Nb", "1a", 0.4975, 0, 0.497], ["Nb", "1a", 0.7507, 0, 0.2496], ["Nb", "1b", 0.1243, 0.5, 0.3738], ["Nb", "1b", 0.3743, 0.5, 0.1236], ["Nb", "1b", 0.6254, 0.5, 0.8754], ["Nb", "1b", 0.8725, 0.5, 0.6242], ["Ir", "1a", 0.0011, 0, 0.2474], ["Ir", "1a", 0.2468, 0, 0.9997], ["Ir", "1a", 0.4993, 0, 0.7495], ["Ir", "1a", 0.7447, 0, 0.4958], ["Ir", "1b", 0.1228, 0.5, 0.6282], ["Ir", "1b", 0.3731, 0.5, 0.3694], ["Ir", "1b", 0.6287, 0.5, 0.1276], ["Ir", "1b", 0.8771, 0.5, 0.8773], ["Ge", "1a", 0.5, 0, 0.0001], ["Ge", "1a", 0.7491, 0, 0.7492], ["Ge", "1a", 0.9986, 0, 0.4994], ["Ge", "1b", 0.3734, 0.5, 0.6237], ["Si", "1a", 0.2491, 0, 0.2482], ["Si", "1b", 0.1237, 0.5, 0.875], ["Si", "1b", 0.6237, 0.5, 0.3731], ["Si", "1b", 0.8757, 0.5, 0.1248]], "relaxed_in": "r²SCAN", "starting_structure": "a calculated one from the Open Quantum Materials Database"}, "ground_state": {"method": "r²SCAN", "program": "dft", "energy_above_hull_meV_per_atom": 45, "magnetic_order": "none"}, "notes_on_the_results": {"notes": ["The parameters are for atoms at rest. Velocities are for the γ ray of 73 keV. The splitting has the sign of eQVzz, for the ground level's tabulated quadrupole moment Q of +751 mb (Stone, IAEA, INDC(NDS)-0833, 2021). A site's number counts its element's sites in the structure's order.", "At Ir8 the asymmetry is so near 1 that the quadrupole splitting and Vzz have no sign.", "By Löwdin's projections in the DFT code, Ir4's d orbitals hold 7.93 electrons, and dxy + dx²−y² − (dxz + dyz)/2 − dz² is −0.01, with z along the axis of Vzz; Ir6's d orbitals hold 7.92 electrons, and dxy + dx²−y² − (dxz + dyz)/2 − dz² is +0.01, with z along the axis of Vzz; Ir7's d orbitals hold 7.93 electrons, and dxy + dx²−y² − (dxz + dyz)/2 − dz² is +0.01, with z along the axis of Vzz. These counts move charge from anions to cations, so they compare only between sites with like neighbours, and to about 0.03 electron. A positive imbalance makes Vzz more positive, but uneven p orbitals, which aren't counted, often outweigh it.", "The isomer shift is against Ir metal, from the density at the nucleus by a straight line that is fitted to the measured shifts of 7 sites. So few sites make the known error itself unsure, and five of them are complex ions, which we calculated in salts of our own choice."]}, "run_times": {"this_property": ["r²SCAN single point with electric field gradients (24 atoms, 100 k-points): 1.7 min on 4 vCPUs (Intel Xeon).", "r²SCAN single point (24 atoms, 100 k-points): 59 s on 16 vCPUs (Intel Xeon).", "Together these used 23 vCPU-minutes."]}}